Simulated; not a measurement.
{"material": "amorphous Hf₅₀Ta₅₀ oxide", "nominal_atomic_percent": {"Hf": 15.38, "O": 69.23, "Ta": 15.38}, "how_its_cells_were_made": "The learned potential PET-MAD-S 1.6 cooled 6 melts of about 104 atoms (starting temperature 4500 K) at 98 to 99 K/ps, with its pressure corrected to DFT's, to 45% of their starting temperature, and then to 300 K in a few ps. VASP, in r²SCAN+rVV10 without spin, then relaxed each glass's atoms and volume at 0 K. Springs kept the hot anions from pairing. So fast a quench leaves more disorder than a real glass has, and the composition may really crystallise or unmix.", "cell": "Number 4 of 6. One cell's values scatter about the glass's.", "atoms_in_the_cell": {"Hf": 16, "O": 72, "Ta": 16}, "structure": {"method": "A learned potential's quench, last relaxed in r²SCAN+rVV10 by our DFT code.", "cubic_cell_side_angstrom": 10.906, "positions_angstrom": {"Hf": [[2.65, 1.1, 4.67], [10.0, 8.76, 3.07], [9.1, 10.32, 9.41], [6.59, 7.81, 7.27], [7.82, 10.66, 5.56], [6.64, 1.38, 8.58], [0.36, 6.79, 5.61], [6.89, 8.56, 2.65], [2.5, 9.67, 1.57], [0.77, 9.93, 6.41], [7.75, 1.22, 0.91], [3.69, 8.27, 4.55], [10.23, 4.85, 2.94], [5.22, 0.42, 2.92], [7.74, 2.65, 3.94], [4.37, 10.27, 7.26]], "O": [[3.8, 8.61, 0.25], [8.55, 1.75, 5.58], [5.53, 8.86, 8.88], [6.58, 0.89, 4.37], [9.31, 2.8, 1.07], [1.38, 8.26, 0.4], [9.94, 10.75, 5.76], [0.1, 8.17, 7.26], [7.26, 5.0, 10.38], [2.48, 6.69, 5.36], [2.43, 9.78, 7.9], [3.2, 4.83, 10.48], [9.25, 8.39, 1.17], [8.26, 8.64, 8.56], [5.93, 6.89, 3.44], [2.88, 8.15, 2.76], [2.51, 9.69, 5.29], [8.51, 0.71, 8.13], [5.14, 2.81, 9.87], [8.19, 6.34, 7.55], [10.59, 3.23, 6.57], [0.17, 8.57, 4.77], [2.15, 10.67, 10.53], [9.52, 5.38, 1.07], [7.7, 4.2, 5.7], [8.81, 3.92, 8.48], [6.36, 10.8, 7.07], [9.53, 0.25, 0.35], [0.51, 1.13, 3.7], [4.17, 2.11, 3.65], [3.87, 4.37, 6.09], [5.29, 9.41, 3.66], [0.08, 10.46, 8.52], [8.06, 4.59, 3.06], [3.99, 0.82, 6.05], [1.89, 2.99, 4.82], [8.37, 7.28, 3.34], [4.83, 8.5, 6.34], [4.45, 0.07, 0.79], [10.7, 5.79, 7.35], [9.84, 3.16, 4.04], [1.19, 0.99, 6.21], [2.3, 2.45, 9.73], [10.87, 6.92, 2.51], [10.47, 8.45, 9.81], [3.47, 4.86, 3.12], [1.22, 5.87, 0.25], [6.24, 6.2, 5.91], [10.9, 3.8, 10.13], [0.74, 5.2, 4.45], [5.9, 4.06, 4.18], [6.48, 8.2, 0.67], [6.35, 2.25, 2.13], [4.67, 0.46, 9.05], [3.59, 2.68, 1.14], [5.57, 5.07, 8.17], [2.25, 7.5, 9.03], [1.02, 1.87, 0.95], [3.14, 10.88, 3.03], [9.67, 6.12, 9.84], [8.79, 1.22, 2.74], [7.07, 10.79, 10.18], [4.77, 6.59, 10.15], [5.4, 4.7, 1.19], [0.9, 4.09, 2.0], [7.72, 2.4, 10.15], [7.63, 8.67, 5.95], [6.14, 2.66, 7.14], [0.4, 10.11, 2.08], [8.35, 9.72, 3.68], [9.39, 5.93, 5.12], [6.7, 10.5, 1.74]], "Ta": [[10.5, 1.78, 5.34], [10.61, 1.07, 1.88], [9.65, 7.26, 8.36], [10.46, 7.05, 0.56], [2.88, 6.84, 10.61], [1.39, 9.36, 9.44], [1.55, 3.78, 0.23], [7.38, 5.92, 4.25], [3.73, 1.6, 10.44], [5.42, 4.83, 10.14], [2.57, 4.7, 4.72], [5.7, 4.33, 6.47], [9.27, 4.53, 6.83], [8.97, 4.02, 10.48], [4.83, 3.6, 2.54], [5.55, 9.48, 10.66]]}}, "density": {"method": "The volume that VASP's r²SCAN+rVV10 gave after the learned potential's quench.", "known_error": "It was 4% from the measured density (root mean square) in 45 oxide glasses and dense films.", "g_per_cm3": 8.84}, "thermal_conductivity": {"method": "Calculated by the harmonic theory of Allen and Feldman, in r²SCAN+rVV10 without spin, by our plane-wave PAW DFT code. That relaxed the cell's atoms again at its volume, to 0.003 eV/Å, and found its force constants by perturbation theory, at 500 eV and Γ. They were interpolated to 4×4×4 wavevectors, with the long-ranged forces of the Born charges. A mode's diffusivity sums its couplings to the others by the heat flux, and we gave that sum's delta function a Gaussian's standard deviation of 1.1 meV, which is four spacings of the lower half of the modes. The modes have Bose–Einstein statistics, and the structure is frozen at every temperature. Anharmonicity, the long free paths of sound waves, any electrons' heat and a film's interfaces are left out.", "known_error": "It usually reads low, and it failed its check on films. For about 55 bulk oxide glasses at room temperature, it gave a median 0.8 of the measured value, and 0.65 to 1.1 for eight in ten. About a quarter of those were measured as diffusivities, which we multiplied by our own heat capacities. For 19 oxide and nitride films the median was 0.8 too, but that range was 0.5 to 1.6, and it predicted the changes between one laboratory's films no better than assuming none. In–Zn and In–Ga–Zn oxides read 0.45 to 0.75, and no oxide of Hf or Zr could be checked. Other temperatures are nearly unchecked, and the cold values can be much lower still, as Si₃N₄'s was at 100 K.", "at_300_k_w_per_m_k": 0.788, "along_x_y_and_z_at_300_k_w_per_m_k": [0.786, 0.797, 0.78], "by_temperature_w_per_m_k": {"100 K": 0.383, "150 K": 0.527, "200 K": 0.64, "250 K": 0.725, "300 K": 0.788, "400 K": 0.869, "500 K": 0.916, "600 K": 0.945}}, "dielectric_response": {"method": "Perturbation theory in r²SCAN+rVV10 by our DFT code, on a shifted 2×2×2 mesh, with the ions' part from the harmonic modes at Γ. One soft mode can dominate that part in a cell.", "known_error": "These weren't themselves checked against measurements. In 356 oxide cells both constants were a median 2% above those of a method in VASP, whose static constant erred by about 25% against measured oxides. That one was 1.6 to 1.8 times too high for five of nine films with much La or Zr, and only 0.4 to 0.6 of the four highest measured constants, those of Nb₂O₅, SrTa₂O₆, LaLuO₃ and a bismuth borate.", "electronic_dielectric_constant": 4.52, "static_dielectric_constant": 19.9, "mean_born_charges_e": {"Hf": 5.11, "O": -2.48, "Ta": 6.06}}, "run_times": ["r²SCAN+rVV10 relaxation, perturbation theory with a field and Allen–Feldman sums in our DFT code (104 atoms): 526 s on 16 vCPUs (AMD EPYC)."]}